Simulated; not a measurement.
{"formula": "CuScSb2S5", "space_group": "Cmc2_1", "property": "point defect", "of": {"defect": "Te on Sb's site", "site": ["Sb", "4a", 0, 0.4123, 0.1866]}, "method": {"name": "HSE06 supercell at one k-point, with the atoms held where r²SCAN+rVV10 left them after a search in PBEsol, and corrected for its size", "program": "VASP 6.6.1, with our DFT code for the band gap and the permittivities, and pydefect 0.10.1 for the correction"}, "notes": ["Charges from +1 to −1 were calculated, in a supercell of 54 atoms whose images lie 10.6 Å apart. There, at one mean-value k-point, away from Γ, VASP relaxed 13 defect structures with PBEsol, and then, with r²SCAN+rVV10, the best at each charge that the defect held. A relaxation stops, often at its first step in the second functional, once it is predicted to gain under 4 meV more in the first or 8 meV in the second, and that gain is counted. One that runs out of steps may have up to 50 meV left. The size correction (after Kumagai and Oba) uses a static permittivity of 13 to 40 by axis. Of two sites it is on the one that is lowest at a charge of +1, by 0.04 eV in PBEsol. Its other charges were started only there, and on another site its levels may differ.", "Only the nearest neighbours are listed, so longer bonds may be left out.", "The remaining notes are on the crystal's structure and ground state.", "r²SCAN+rVV10 puts Cu's and Ag's filled d levels too high, so such a compound's gap is typically 0.6 to 1.1 eV too narrow, and can close."], "caution": "Some of these results are doubtful; see the notes after them.", "structure": {"cell": {"a": 3.777, "b": 17.925, "c": 11.718}, "sites": [["Cu", "4a", 0, 0.0737, 0], ["Sc", "4a", 0, 0.2997, 0.4495], ["Sb", "4a", 0, 0.3491, 0.7845], ["Sb", "4a", 0, 0.4123, 0.1866], ["S", "4a", 0, 0.0058, 0.163], ["S", "4a", 0, 0.1524, 0.4346], ["S", "4a", 0, 0.189, 0.0922], ["S", "4a", 0, 0.2115, 0.795], ["S", "4a", 0, 0.4412, 0.395]], "relaxed_in": "r²SCAN+rVV10", "starting_structure": "a calculated one from the Alexandria database"}, "values": {"host_band_gap_eV": 1.58, "stable_charges": [1, 0, -1], "transition_levels": [{"charges": "+1/0", "above_valence_band_eV": 0.87, "below_conduction_band_eV": 0.71}, {"charges": "0/-1", "above_valence_band_eV": 0.89, "below_conduction_band_eV": 0.69}]}, "ground_state": {"method": "r²SCAN+rVV10", "program": "our DFT code", "energy_above_hull_meV_per_atom": 16, "magnetic_order": "none"}, "notes_on_the_results": {"notes": ["VASP then ran HSE06 on four of the defect's structures and on the perfect cell, with the atoms held. Those are the states that were stable in r²SCAN or might become so, and the hybrid hasn't tested any other charge. The valence-band top is the perfect cell's highest level, moved by r²SCAN's step from its k-point to the true top, and the gap of 1.6 eV is HSE06's by our DFT code. These values leave out spin–orbit coupling, which narrows the ground state's gap by 0.02 eV.", "As the Fermi level rises through the gap, the defect's charge goes from +1 to 0, then −1. (+1/0) lies 0.87 eV above the valence-band top and 0.71 eV below the conduction-band bottom. (0/−1) lies 0.89 eV above the valence-band top and 0.69 eV below the conduction-band bottom.", "Counting from the valence-band top, the study from r²SCAN+rVV10's energies, in the same gap, has (+1/0) at 0.92 eV; (0/−1) at 0.98 eV. That study's energy at a charge of 0 isn't plain r²SCAN's, whose self-interaction tends to spread a carrier. The trapped electron's energy is taken from its orbital, as calculated in the same structure without that carrier. Not all of that study's levels are settled.", "At a charge of +1, it has 3 S at 2.47 Å, where Sb had 3 S at 2.50 to 2.54 Å. At a charge of 0, with one unpaired electron and 73% of the atoms' spin on one Te and one S, it has 2 S at 2.43 to 2.46 Å, where Sb had 3 S at 2.50 to 2.54 Å (of which 1 S is now 2.99 Å away). At a charge of −1, it has 4 S at 2.50 to 2.99 Å, where Sb had 3 S at 2.50 to 2.54 Å (of which 1 S is now 3.64 Å away), and lies 1.1 Å off the site.", "With self-interaction taken out, the study in r²SCAN traps an electron 0.66 eV from the conduction-band bottom, at a charge of 0. Methods can differ by half an eV or more on such a carrier, even on one structure.", "The charge 0 is stable by only 0.01 eV, which is within this method's error, so it may not be stable at all."], "on_the_method": {"known_error": "Twenty donors' levels were 0.13 eV from measured ones on average, but the eight deeper than 0.1 eV were 0.3 off and the worst 1.2."}}, "run_times": {"this_property": ["Our DFT code, r²SCAN single point, 2 runs (18 atoms): 16 s (24 k-points) and 47 s (120 k-points) on 4 vCPUs (AMD EPYC).", "Our DFT code, r²SCAN single point with band energies, 2 runs (18 atoms, 81 k-points): 16 s (bands at 16 k-points) and 26 s (bands at 86 k-points) on 16 vCPUs (AMD EPYC).", "Our DFT code, HSE06 single point with band energies (18 atoms, 60 k-points, bands at 2 k-points): 2.4 min on 32 vCPUs (Intel Xeon).", "Our DFT code, r²SCAN single point with band energies (18 atoms, 81 k-points, bands at 4 k-points): 25 s on 4 vCPUs (Intel Xeon).", "Our DFT code, r²SCAN DFPT Γ-point phonons, permittivity and Born charges with their ground state (18 atoms, 81 k-points, further k-points of its own for the field's response): 2.3 min on 16 vCPUs (Intel Xeon).", "pydefect, finite-size charge corrections, 19 runs: 2 to 3 s each on 4 vCPUs (AMD EPYC), summing to 44 s.", "Its runs, timed or not, include those on the perfect crystal, and the semilocal search for the defect's structures."]}}